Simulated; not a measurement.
{"formula": "RaPaO2N", "space_group": "P4/mmm", "property": "electric field gradients and quadrupole couplings", "method": {"name": "r²SCAN", "program": "dft", "known_error": "In our tests on 74 crystals, 83 quadrupole couplings of various elements lay typically 10% from the measured ones, and within 25% four times in five, though small ones can be far off."}, "notes": ["The gradients are for atoms at rest. Vzz is the tensor's principal value of largest size. A coupling is the size of eQVzz/h, for the isotope's tabulated quadrupole moment Q (Stone, IAEA, INDC(NDS)-0833, 2021). The gradients are calculated with harder PAW data than usual, which can change the gradients at elements other than Pa by about a tenth.", "Spin–orbit coupling is left out, which can move the gradients at and beside Pa. In our tests it moved some heavy elements' by next to nothing, and Bi's in Bi₂Se₃ by over half.", "The remaining notes are on the crystal's structure and ground state.", "Nearly all the compounds of Ra from which the hull is built are copies of like elements' compounds, so a missing competing phase is likelier than usual.", "Few compounds of Pa have been made, so a missing competing phase is likelier than usual.", "Where empty 5f levels set the gap, that in r²SCAN can be far narrower than a hybrid functional's, and we haven't tested it against measurement.", "With spin–orbit coupling a gap in r²SCAN is usually too narrow, so it needn't be nearer the real one than the gap without."], "structure": {"cell": {"a": 4.505, "c": 4.365}, "sites": [["Ra", "1a", 0, 0, 0], ["Pa", "1d", 0.5, 0.5, 0.5], ["O", "2e", 0, 0.5, 0.5], ["N", "1c", 0.5, 0.5, 0]], "relaxed_in": "r²SCAN", "starting_structure": "a guess, made by putting other elements into a known structure and scaling its cell"}, "values": {"sites": {"Ra": {"Vzz_1e21_V_per_m2": 15.4, "asymmetry": 0.0}, "Pa": {"Vzz_1e21_V_per_m2": -5.7, "asymmetry": 0.0, "Vzz_axis": "along c (towards a neighbouring N)"}, "O": {"Vzz_1e21_V_per_m2": 1.98, "asymmetry": 0.38, "isotope": "17O", "quadrupole_coupling_size_MHz": 1.23, "highest_NQR_line_MHz": 0.359}, "N": {"Vzz_1e21_V_per_m2": -2.51, "asymmetry": 0.0, "isotope": "14N", "quadrupole_coupling_size_MHz": 1.24, "highest_NQR_line_MHz": 0.931}}}, "ground_state": {"method": "r²SCAN", "program": "dft", "energy_above_hull_meV_per_atom": 0, "magnetic_order": "none"}, "run_times": {"this_property": ["r²SCAN single point with electric field gradients (5 atoms, 384 k-points, 800 eV cutoff): 33 s on 4 vCPUs (Intel Xeon)."]}}